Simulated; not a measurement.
{"material": "amorphous AlN on 3C-SiC", "family": "amorphous insulators on silicon, germanium and other cubic channels", "design": {"channel": "3C-SiC", "host": "Al", "guest": null, "share": 0.4, "nitrogen": 1}, "what": "band alignment of amorphous AlN and 3C-SiC(001), as the mean of 6 stacks", "method": "A stack is periodic, with two abrupt interfaces on 3C-SiC(001), and has no native oxide, interlayer or hydrogen. No fixed charge is added. Both of the channel's faces end in Si. The insulator has just enough extra anions to take the electrons of the faces' cut bonds. The insulator was melted and quenched between the faces by the learned potential PET-MAD, with every mass set to 25 u, under restraints that keep the channel whole, its back bonds free of anions, the anions apart and the film unpolarised. Then r²SCAN relaxed it for up to about eight steps at one k-point, with the channel's inner planes held, and lined up the two sides by the potentials at their atoms. The insulator's edges are medians over 6 cells of the glass alone, which PET-MAD quenched and r²SCAN relaxed. They are from PBE0 with 1/ε∞ of exact exchange, in one snapshot of PET-MAD's zero-point and 300 K vibrations. The channel's edges are HSE06's at r²SCAN's lattice, with the valence edge raised as spin–orbit coupling raises r²SCAN's. The code is our DFT code, but for the channel's lattice and spin–orbit shift and the glass's ε∞, which are VASP's. VASP is version 6.6.1, in our patched build r9 for the channel, and our patched build r10 for the permittivity. Stacks and cells of the glass are tested by their structures, with limits of our own, and those that fail are left out of the means. A stack fails if no chain of bonds leads through its insulator, if it holds a molecule of N₂, or if it partly crystallised. A cell of the glass fails for either of the last two reasons, and also counts as partly crystallised if neighbouring cations' bond-order vectors q₆ overlap by over 0.5 on average. One with a bond between two anions is also run in r²SCAN on 2×2×2 k-points, and fails unless it has a gap of at least 0.5 eV there. Any that fail several tests are counted under only one. The method's own check against measurements was made without these tests. PET-MAD gives forces in two ways, as the gradient of its energy and by a quicker direct prediction, which needn't agree with it. The glass alone was quenched with the gradient. The stacks, and the glasses in the method's own check against measurements, were quenched with the direct forces. On average, the middles of the stacks' films are 96% as dense as the glass. The optical permittivity is from r²SCAN in VASP.", "check_against_measurements": {"summary": "This method failed its check, against internal photoemission from one group on 12 channels and photoemission from seven groups on silicon. Between channels, a change in the insulator's conduction edge over the channel's valence edge was 0.68 eV off (root mean square), where 0.5 was allowed and predicting no change gives 0.70. A change of insulator was 0.69 eV off for electrons, against 0.64, and 0.87 for holes, against 0.92. Without silica, both were about twice as far off as predicting no change. Against internal photoemission, the conduction edges of insulators other than silica lay 0.5 eV too low on silicon, on average, and 0.5 eV too high on germanium. Barriers for holes were 0.7 eV too high on average, and Al₂O₃'s and HfO₂'s on silicon 0.9 to 2.3 eV too high. Nine of the alloy channels weren't compared, SiGe among them. The channel's gap, which the barrier for electrons subtracts, is unchecked, as are the density, the permittivity and the bonds.", "properties": {}}, "caveats": ["The potential feels no long-range field, and it sets where the ions near the interface end up, and so the interface's dipole. Melting eight pairs again in r²SCAN moved their mean barriers by up to 0.7 eV, and the standard errors leave that out.", "A stack has a gap if r²SCAN gives it over 0.3 eV at its one k-point. The others are averaged in, and the mean is unsound if they are the majority.", "By our own rule, a cell is partly crystallised if its cations' strongest Bragg peak is over half a perfect crystal's. Glassy ones have 0.15 to 0.4 of it, and some lie between.", "The hybrid's gaps of these glasses can miss those of real films by about 2 eV either way. Silica's is 9.9 eV against a measured 8.9 (Afanas'ev and Stesmans, 2000)."], "percent_of_stacks_with_a_gap": null, "channel_gap_ev": 2.221, "values": {"electron_barrier_ev": null, "hole_barrier_ev": null, "insulator_gap_ev": 3.705, "density_g_cm3": 2.978, "optical_permittivity": 4.407}, "standard_errors_of_sampling": {"electron_barrier_ev": null, "hole_barrier_ev": null, "insulator_gap_ev": 0.093, "density_g_cm3": 0.036, "optical_permittivity": 0.029}, "standard_deviation_between_stacks_ev": null, "with_the_glass_edges_from": {"r2scan": {"electron_barrier_ev": null, "hole_barrier_ev": null}, "hse06": {"electron_barrier_ev": null, "hole_barrier_ev": null}, "dielectric_dependent_pbe0_at_rest": {"electron_barrier_ev": null, "hole_barrier_ev": null}}, "tests_of_the_structures": {"stacks": {"calculated": 10, "passed": 6, "partly_crystallised": 4}, "cells_of_the_glass": {"calculated": 6, "passed": 6}}, "definitions": "The barrier for holes is the channel's valence edge less the insulator's, and that for electrons is the insulator's conduction edge less the channel's. By our own rule, the glass's valence edge passes over one filled level for every 20 anions, which in oxides usually puts it 0.2 to 0.7 eV under the highest, and with nitrogen can put it further. Its conduction edge passes over up to as many empty levels that are spread over fewer than ten atoms.", "notes_on_the_results": {"why_null": "Values of percent_of_stacks_with_a_gap, electron_barrier_ev, hole_barrier_ev and standard_deviation_between_stacks_ev that aren't known to be sound are left out."}, "run_times": ["r²SCAN and HSE06 on the channel's crystal in our DFT code (8 atoms): 9 s on 16 vCPUs (AMD EPYC).", "melt and quench of the insulator on the channel with PET-MAD, 10 runs (268 atoms): 891 to 1,949 s each on 16 vCPUs (AMD EPYC, Intel Xeon).", "r²SCAN relaxation of the stack in our DFT code, 10 runs (268 atoms): 69 to 208 s each on 16 vCPUs (AMD EPYC, Intel Xeon).", "melt, quench and vibrations of the glass with PET-MAD, on its energy's gradient, 6 runs (142 atoms): 4,654 to 4,740 s each on 4 vCPUs (AMD EPYC).", "r²SCAN relaxation of the glass in our DFT code, 6 runs (142 atoms): 60 to 143 s each on 16 vCPUs (AMD EPYC, Intel Xeon).", "levels of the glass in our DFT code, once with HSE06 and twice with dielectric-dependent PBE0, 6 runs (142 atoms): 159 to 272 s each on 16 vCPUs (AMD EPYC, Intel Xeon)."]}